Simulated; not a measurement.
{"formula": "Tl3InS2", "space_group": "C2/m", "property": "band gap", "method": {"name": "HSE06, without phonons or spin–orbit coupling, but for the values that name the coupling", "program": "dft", "known_error": "In our tests HSE06 closed several narrow gaps, of up to 0.3 eV, and an optical one of 0.75 eV. A zero can also be false where the real crystal has a lower symmetry."}, "notes": ["The calculation keeps the crystal's symmetry, so it could miss a gap that needs orbitals or charges to order, or atoms to pair."], "values": {"band_gap_eV": 0.0, "band_gap_with_spin_orbit_eV": 0.0}, "structure": {"cell": {"a": 17.061, "b": 3.938, "c": 12.939, "beta": 127.9}, "sites": [["Tl", "4i", 0.0641, 0, 0.196], ["Tl", "4i", 0.1982, 0, 0.5996], ["Tl", "4i", 0.3336, 0, 0.9534], ["In", "4i", 0.4352, 0, 0.3329], ["S", "4i", 0.1293, 0, 0.8523], ["S", "4i", 0.3854, 0, 0.6101]], "relaxed_in": "r²SCAN+rVV10", "starting_structure": "a calculated one from the Alexandria database"}, "ground_state": {"method": "r²SCAN+rVV10", "program": "dft", "energy_above_hull_meV_per_atom": 72, "band_gap_eV": 0.0, "band_gap_with_spin_orbit_eV": 0.0, "magnetic_order": "none"}, "notes_on_the_results": {"notes": ["The valence and conduction bands overlap, by at least 0.34 eV.", "When HSE06 is made self-consistent with spin–orbit coupling, any gap is still under 0.05 eV."]}, "run_times": {"this_property": ["HSE06 single point with band energies (12 atoms, 48 k-points, bands at 4 k-points): 23 min on 16 vCPUs (AMD EPYC).", "HSE06+SOC single point with band energies (12 atoms, 48 k-points, bands at 1 k-point): 43 min on 32 vCPUs (Intel Xeon).", "Together these used 29 vCPU-hours."]}}